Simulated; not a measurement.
{"series": "A vacancy of Ti, in a stack of amorphous HfO₂ between TiN(001) electrodes, by its depth", "what_changes": "its depth", "about": "These values are gathered from the members' own records, and the series may have further members that aren't given here. A pair of members is compared in the methods that have both. The methods disagree on it if two put it in opposite orders, each by more than any stated margin, and it's otherwise too close to tell if one is within that margin. Signs are counted likewise. A percentage is null where the mean size is within the margin. Agreement between methods doesn't show that they're right.", "quantities": [{"quantity": "the formation energy at the electrode's Fermi level, with atoms from their elements, in eV", "methods_and_checks": ["Plane-wave PAW DFT, with waves that fade out about a cutoff of 510 eV and end at 561, a shifted 2×2×1 k-mesh and 0.2 eV of Gaussian smearing, extrapolated to none. The meta-GGA r²SCAN relaxed all the atoms, and so did the screened hybrid HSE06 for a defect that was put over 3.5 Å into the oxide. The other values, with the meta-GGA LAK's and the GGA PBEsol's, are single points on r²SCAN's structures. Each functional's last run had a search for lower electronic states, and a free spin unless a note says otherwise. A hybrid gives the oxide the widest gap of these, and is the least suited to the metal. Against 10 measured barriers for electrons, in stacks with stoichiometric interfaces, HSE06 was 1.34 eV off on average (42% of their size), mostly too low. That failed our check, as it did no better between like cases than predicting no change. Against 8 measured barriers for electrons, in stacks with oxidised interfaces, HSE06 was 0.80 eV off on average (25% of their size), mostly too low. That failed our check, as it did no better between like cases than predicting no change. A defect's shift of the barrier had the measured sign in 9 of 9 cases in HSE06, as a median over sites, though 7 of those medians were under 0.1 eV. No formation energy or size of a shift was checked. The members also differ in their sites' own bonding. The cell is neutral, so any charge on the defect comes from the electrodes, whose Fermi level sets it. Every value is for this cell's 8.6 × 10¹³ defects per cm², with no correction to a lone defect. Inside the oxide that density favours smaller charges, lowers a positive defect's levels and raises a negative one's. No value has vibrations or temperature. "], "members": [{"member": "4.2 Å inside the electrode from interface 1, where Ti77 had six N", "HSE06": 3.3, "LAK": 2.69, "r²SCAN": 3.38, "PBEsol": 3.95}, {"member": "in the electrode's outer plane at interface 1, where Ti126 had five N and one O", "HSE06": 4.04, "LAK": 3.63, "r²SCAN": 4.22, "PBEsol": 4.69}], "agreement": {"margin": 0.05, "all methods": {"on_each_member's_sign": {"agree": 2, "disagree": 0}, "on_each_pair's_order": {"agree": 1, "disagree": 0}}, "LAK against HSE06": {"on_each_member's_sign": {"agree": 2, "disagree": 0}, "on_each_pair's_order": {"agree": 1, "disagree": 0}, "mean_difference": -0.51, "mean_absolute_difference_as_percent_of_the_mean_size": 13.9, "mean_absolute_difference_in_changes_between_members_as_percent_of_their_mean_size": 27.0}, "r²SCAN against HSE06": {"on_each_member's_sign": {"agree": 2, "disagree": 0}, "on_each_pair's_order": {"agree": 1, "disagree": 0}, "mean_difference": 0.13, "mean_absolute_difference_as_percent_of_the_mean_size": 3.5, "mean_absolute_difference_in_changes_between_members_as_percent_of_their_mean_size": 13.5}, "PBEsol against HSE06": {"on_each_member's_sign": {"agree": 2, "disagree": 0}, "on_each_pair's_order": {"agree": 1, "disagree": 0}, "mean_difference": 0.65, "mean_absolute_difference_as_percent_of_the_mean_size": 17.7, "mean_absolute_difference_in_changes_between_members_as_percent_of_their_mean_size": 0.0}}}, {"quantity": "the shift of the electron barrier at the nearer interface, in eV", "methods_and_checks": ["Plane-wave PAW DFT, with waves that fade out about a cutoff of 510 eV and end at 561, a shifted 2×2×1 k-mesh and 0.2 eV of Gaussian smearing, extrapolated to none. The meta-GGA r²SCAN relaxed all the atoms, and so did the screened hybrid HSE06 for a defect that was put over 3.5 Å into the oxide. The other values, with the meta-GGA LAK's and the GGA PBEsol's, are single points on r²SCAN's structures. Each functional's last run had a search for lower electronic states, and a free spin unless a note says otherwise. A hybrid gives the oxide the widest gap of these, and is the least suited to the metal. Against 10 measured barriers for electrons, in stacks with stoichiometric interfaces, HSE06 was 1.34 eV off on average (42% of their size), mostly too low. That failed our check, as it did no better between like cases than predicting no change. Against 8 measured barriers for electrons, in stacks with oxidised interfaces, HSE06 was 0.80 eV off on average (25% of their size), mostly too low. That failed our check, as it did no better between like cases than predicting no change. A defect's shift of the barrier had the measured sign in 9 of 9 cases in HSE06, as a median over sites, though 7 of those medians were under 0.1 eV. No formation energy or size of a shift was checked. The members also differ in their sites' own bonding. The cell is neutral, so any charge on the defect comes from the electrodes, whose Fermi level sets it. Every value is for this cell's 8.6 × 10¹³ defects per cm², with no correction to a lone defect. Inside the oxide that density favours smaller charges, lowers a positive defect's levels and raises a negative one's. No value has vibrations or temperature. "], "members": [{"member": "4.2 Å inside the electrode from interface 1, where Ti77 had six N", "HSE06": -0.03, "LAK": -0.01, "r²SCAN": -0.01, "PBEsol": -0.01}, {"member": "in the electrode's outer plane at interface 1, where Ti126 had five N and one O", "HSE06": 0.15, "LAK": 0.15, "r²SCAN": 0.15, "PBEsol": 0.14}], "agreement": {"margin": 0.02, "all methods": {"on_each_member's_sign": {"agree": 1, "disagree": 0, "too_close_to_tell": 1}, "on_each_pair's_order": {"agree": 1, "disagree": 0}}, "LAK against HSE06": {"on_each_member's_sign": {"agree": 1, "disagree": 0, "too_close_to_tell": 1}, "on_each_pair's_order": {"agree": 1, "disagree": 0}, "mean_difference": 0.01, "mean_absolute_difference_as_percent_of_the_mean_size": 11.1, "mean_absolute_difference_in_changes_between_members_as_percent_of_their_mean_size": 11.1}, "r²SCAN against HSE06": {"on_each_member's_sign": {"agree": 1, "disagree": 0, "too_close_to_tell": 1}, "on_each_pair's_order": {"agree": 1, "disagree": 0}, "mean_difference": 0.01, "mean_absolute_difference_as_percent_of_the_mean_size": 11.1, "mean_absolute_difference_in_changes_between_members_as_percent_of_their_mean_size": 11.1}, "PBEsol against HSE06": {"on_each_member's_sign": {"agree": 1, "disagree": 0, "too_close_to_tell": 1}, "on_each_pair's_order": {"agree": 1, "disagree": 0}, "mean_difference": 0.005, "mean_absolute_difference_as_percent_of_the_mean_size": 16.7, "mean_absolute_difference_in_changes_between_members_as_percent_of_their_mean_size": 16.7}}}]}